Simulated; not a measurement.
{"material": "amorphous Al₀.₆Sc₀.₄O₁.₂₉N₀.₁₄ on GaN", "family": "amorphous insulators on GaN and silicon carbide", "design": {"channel": "GaN", "host": "Al", "guest": "Sc", "share": 0.4, "nitrogen": 0.1}, "what": "one periodic stack of amorphous Al₀.₆Sc₀.₄O₁.₂₉N₀.₁₄ and GaN(0001), with two interfaces", "formula": "Al30Ga120Sc20H18N128O72", "method": "Quenched from the melt with the learned potential PET-MAD, and partly relaxed in r²SCAN with the channel's inner planes held. The barriers use this stack's line-up, HSE06 edges for the channel, and dielectric-dependent PBE0 edges for the vibrating glass. The channel is two mirrored halves, whose backs are capped with hydrogen and face each other across a gap.", "check_against_measurements": {"summary": "Barriers for holes were compared with 18 photoemission values from three groups, mostly of simple oxides on GaN. A change of insulator within one group's values was 0.63 eV off, against 1.03 eV for predicting no change, but among the metal oxides alone it was hardly better than predicting no change. Barriers for electrons failed the same check (1.6 eV off, no better than no change), and oxynitrides, the interface's own dipole and the other properties are unchecked.", "properties": {"barrier for holes": {"bar": "missed, with an error in a change of 0.63 eV, where 0.5 was allowed and predicting no change gives 1.03", "least_change_taken_as_resolved": "0.65 eV"}}, "failed": {"barrier for electrons": "an error in a change of 1.63 eV, against a bar of 0.50 and 1.60 for predicting no change"}}, "known_limit": "Against 12 measured cases on GaN and SiC, ten of this method's conduction edges were within about 0.8 eV, as often high as low. MgO's was about 3 eV too low, and that of an oxide of Al and Ti 1.5 eV too high. So a change in the barrier for electrons between insulators was no better than predicting none.", "caveats": ["By our own rule, a cell is partly crystallised if its cations' strongest Bragg peak is over half a perfect crystal's. Glassy ones have 0.15 to 0.4 of it, and some lie between.", "The hybrid's gaps of these glasses can miss those of real films by about 2 eV either way. Silica's is 9.9 eV against a measured 8.9 (Afanas'ev and Stesmans, 2000), and MgO's barriers on GaN are 2.3 eV for holes and 0.1 for electrons, against a measured 1.2 and 2.8 (Supardan and colleagues, 2019)."], "against_photoemission": "This very pair wasn't compared. In the check's Al₂O₃ on GaN, the insulator's conduction edge over the channel's valence edge is 0.13 eV above the median of 3 series of measurements (whose values span 0.8 eV), and the barrier for holes is within 0.1 eV of the median of 2 series of measurements (whose values span 0.8 eV). In the check's Al₀.₆₄Ti₀.₃₆O₁.₆₈ on GaN, the insulator's conduction edge over the channel's valence edge is 1.55 eV above one group's measured value, and the barrier for holes is 0.66 eV above one group's measured value. Nitrogen moves the valence edge, and this design may miss by another amount.", "quench_ps": 13.8, "partly_crystallised": false, "strongest_bragg_peak_of_the_cations": 0.273, "barriers_ev": {"electrons": 1.975, "holes": 0.798}, "r2scan_gap_at_one_k_point_ev": 1.294, "largest_force_left_ev_angstrom": 0.107, "structure_from_learned_potential": {"lattice_angstrom": [[9.567, 5.524, 0.0], [-9.567, 5.524, 0.0], [0.0, 0.0, 46.163]], "sites_fractional": [["Ga", 0.0065, 0.5029, 0.6069], ["Ga", 0.1714, 0.835, 0.6073], ["Ga", 0.0056, 0.003, 0.6069], ["Ga", 0.174, 0.3381, 0.6106], ["Ga", 0.3394, 0.6662, 0.6079], ["Ga", 0.3362, 0.168, 0.6061], ["Ga", 0.5039, 0.5026, 0.6085], ["Ga", 0.6757, 0.8401, 0.6095], ["Ga", 0.5068, 0.0061, 0.6063], ["Ga", 0.6723, 0.3348, 0.6062], ["Ga", 0.835, 0.6698, 0.6068], ["Ga", 0.8434, 0.1728, 0.6073], ["N", 0.1744, 0.6699, 0.5941], ["N", 0.3377, 0.0012, 0.5935], ["N", 0.1707, 0.171, 0.5938], ["N", 0.3393, 0.5019, 0.5936], ["N", 0.506, 0.8366, 0.5948], ["N", 0.5051, 0.3365, 0.5937], ["N", 0.6691, 0.6708, 0.5942], ["N", 0.8385, 0.003, 0.5937], ["N", 0.6741, 0.17, 0.5929], ["N", 0.8378, 0.5036, 0.594], ["N", 0.0033, 0.8346, 0.5935], ["N", 0.0081, 0.3379, 0.5933], ["Ga", 0.1681, 0.667, 0.5516], ["Ga", 0.3338, 0.9999, 0.5512], ["Ga", 0.1669, 0.1681, 0.5517], ["Ga", 0.3334, 0.4995, 0.5518], ["Ga", 0.5009, 0.8333, 0.552], ["Ga", 0.5005, 0.3342, 0.5514], ["Ga", 0.6663, 0.6672, 0.5518], ["Ga", 0.8335, 0.0, 0.5516], ["Ga", 0.668, 0.167, 0.551], ["Ga", 0.834, 0.5004, 0.5514], ["Ga", 0.0004, 0.8337, 0.5513], ["Ga", 0.0016, 0.3337, 0.5516], ["N", 0.0, 0.5, 0.5377], ["N", 0.1667, 0.8333, 0.5377], ["N", 0.0, 0.0, 0.5377], ["N", 0.1667, 0.3333, 0.5377], ["N", 0.3333, 0.6667, 0.5377], ["N", 0.3333, 0.1667, 0.5377], ["N", 0.5, 0.5, 0.5377], ["N", 0.6667, 0.8333, 0.5377], ["N", 0.5, 0.0, 0.5377], ["N", 0.6667, 0.3333, 0.5377], ["N", 0.8333, 0.6667, 0.5377], ["N", 0.8333, 0.1667, 0.5377], ["Ga", 0.0, 0.5, 0.4953], ["Ga", 0.1667, 0.8333, 0.4953], ["Ga", 0.0, 0.0, 0.4953], ["Ga", 0.1667, 0.3333, 0.4953], ["Ga", 0.3333, 0.6667, 0.4953], ["Ga", 0.3333, 0.1667, 0.4953], ["Ga", 0.5, 0.5, 0.4953], ["Ga", 0.6667, 0.8333, 0.4953], ["Ga", 0.5, 0.0, 0.4953], ["Ga", 0.6667, 0.3333, 0.4953], ["Ga", 0.8333, 0.6667, 0.4953], ["Ga", 0.8333, 0.1667, 0.4953], ["N", 0.1667, 0.6667, 0.4814], ["N", 0.3333, 1.0, 0.4814], ["N", 0.1667, 0.1667, 0.4814], ["N", 0.3333, 0.5, 0.4814], ["N", 0.5, 0.8333, 0.4814], ["N", 0.5, 0.3333, 0.4814], ["N", 0.6667, 0.6667, 0.4814], ["N", 0.8333, 1.0, 0.4814], ["N", 0.6667, 0.1667, 0.4814], ["N", 0.8333, 0.5, 0.4814], ["N", 0.0, 0.8333, 0.4814], ["N", 1.0, 0.3333, 0.4814], ["Ga", 0.1667, 0.6667, 0.439], ["Ga", 0.3333, 1.0, 0.439], ["Ga", 0.1667, 0.1667, 0.439], ["Ga", 0.3333, 0.5, 0.439], ["Ga", 0.5, 0.8333, 0.439], ["Ga", 0.5, 0.3333, 0.439], ["Ga", 0.6667, 0.6667, 0.439], ["Ga", 0.8333, 1.0, 0.439], ["Ga", 0.6667, 0.1667, 0.439], ["Ga", 0.8333, 0.5, 0.439], ["Ga", 0.0, 0.8333, 0.439], ["Ga", 1.0, 0.3333, 0.439], ["N", 0.0, 0.5, 0.4251], ["N", 0.1667, 0.8333, 0.4251], ["N", 0.0, 0.0, 0.4251], ["N", 0.1667, 0.3333, 0.4251], ["N", 0.3333, 0.6667, 0.4251], ["N", 0.3333, 0.1667, 0.4251], ["N", 0.5, 0.5, 0.4251], ["N", 0.6667, 0.8333, 0.4251], ["N", 0.5, 0.0, 0.4251], ["N", 0.6667, 0.3333, 0.4251], ["N", 0.8333, 0.6667, 0.4251], ["N", 0.8333, 0.1667, 0.4251], ["Ga", 0.0, 0.5, 0.3828], ["Ga", 0.1667, 0.8333, 0.3828], ["Ga", 0.0, 0.0, 0.3828], ["Ga", 0.1667, 0.3333, 0.3828], ["Ga", 0.3333, 0.6667, 0.3828], ["Ga", 0.3333, 0.1667, 0.3828], ["Ga", 0.5, 0.5, 0.3828], ["Ga", 0.6667, 0.8333, 0.3828], ["Ga", 0.5, 0.0, 0.3828], ["Ga", 0.6667, 0.3333, 0.3828], ["Ga", 0.8333, 0.6667, 0.3828], ["Ga", 0.8333, 0.1667, 0.3828], ["N", 0.1667, 0.6667, 0.3689], ["N", 0.3333, 1.0, 0.3689], ["N", 0.1667, 0.1667, 0.3689], ["N", 0.3333, 0.5, 0.3689], ["N", 0.5, 0.8333, 0.3689], ["N", 0.5, 0.3333, 0.3689], ["N", 0.6667, 0.6667, 0.3689], ["N", 0.8333, 1.0, 0.3689], ["N", 0.6667, 0.1667, 0.3689], ["N", 0.8333, 0.5, 0.3689], ["N", 0.0, 0.8333, 0.3689], ["N", 1.0, 0.3333, 0.3689], ["H", 0.3333, 1.0, 0.3468], ["H", 0.1667, 0.1667, 0.3468], ["H", 0.3333, 0.5, 0.3468], ["H", 0.5, 0.8333, 0.3468], ["H", 0.6667, 0.6667, 0.3468], ["H", 0.6667, 0.1667, 0.3468], ["H", 0.8333, 0.5, 0.3468], ["H", 0.0, 0.8333, 0.3468], ["H", 1.0, 0.3333, 0.3468], ["Ga", 0.9962, 0.4908, 0.9991], ["Ga", 0.1707, 0.8309, 0.0008], ["Ga", 0.9995, 0.9918, 0.0015], ["Ga", 0.1621, 0.3213, 0.0021], ["Ga", 0.3325, 0.663, 0.0004], ["Ga", 0.3324, 0.1605, 0.0025], ["Ga", 0.4961, 0.4948, 0.0002], ["Ga", 0.6636, 0.8249, 0.9997], ["Ga", 0.5013, 0.9954, 0.0015], ["Ga", 0.6653, 0.3253, 0.9997], ["Ga", 0.8321, 0.6574, 0.9982], ["Ga", 0.8348, 0.1595, 0.9964], ["N", 0.1641, 0.6604, 0.0129], ["N", 0.3351, 0.9956, 0.0154], ["N", 0.1644, 0.1573, 0.0159], ["N", 0.33, 0.4948, 0.0136], ["N", 0.499, 0.827, 0.0145], ["N", 0.4998, 0.3301, 0.0136], ["N", 0.6662, 0.6583, 0.0132], ["N", 0.8324, 0.9939, 0.0134], ["N", 0.6696, 0.1619, 0.0134], ["N", 0.8313, 0.4921, 0.0136], ["N", 0.9991, 0.8227, 0.0135], ["N", 0.9965, 0.3263, 0.0137], ["Ga", 0.1661, 0.6655, 0.0559], ["Ga", 0.3338, 0.9995, 0.0571], ["Ga", 0.1661, 0.1653, 0.0573], ["Ga", 0.3331, 0.4996, 0.0563], ["Ga", 0.5004, 0.8326, 0.0565], ["Ga", 0.5007, 0.3334, 0.0563], ["Ga", 0.6672, 0.6658, 0.0558], ["Ga", 0.8331, 0.0001, 0.0557], ["Ga", 0.6681, 0.1665, 0.0558], ["Ga", 0.8332, 0.4993, 0.0558], ["Ga", 0.9996, 0.8316, 0.0561], ["Ga", 0.9985, 0.332, 0.0559], ["N", 0.0, 0.5, 0.0701], ["N", 0.1667, 0.8333, 0.0701], ["N", 0.0, 0.0, 0.0701], ["N", 0.1667, 0.3333, 0.0701], ["N", 0.3333, 0.6667, 0.0701], ["N", 0.3333, 0.1667, 0.0701], ["N", 0.5, 0.5, 0.0701], ["N", 0.6667, 0.8333, 0.0701], ["N", 0.5, 0.0, 0.0701], ["N", 0.6667, 0.3333, 0.0701], ["N", 0.8333, 0.6667, 0.0701], ["N", 0.8333, 0.1667, 0.0701], ["Ga", 0.0, 0.5, 0.1125], ["Ga", 0.1667, 0.8333, 0.1125], ["Ga", 0.0, 0.0, 0.1125], ["Ga", 0.1667, 0.3333, 0.1125], ["Ga", 0.3333, 0.6667, 0.1125], ["Ga", 0.3333, 0.1667, 0.1125], ["Ga", 0.5, 0.5, 0.1125], ["Ga", 0.6667, 0.8333, 0.1125], ["Ga", 0.5, 0.0, 0.1125], ["Ga", 0.6667, 0.3333, 0.1125], ["Ga", 0.8333, 0.6667, 0.1125], ["Ga", 0.8333, 0.1667, 0.1125], ["N", 0.1667, 0.6667, 0.1264], ["N", 0.3333, 1.0, 0.1264], ["N", 0.1667, 0.1667, 0.1264], ["N", 0.3333, 0.5, 0.1264], ["N", 0.5, 0.8333, 0.1264], ["N", 0.5, 0.3333, 0.1264], ["N", 0.6667, 0.6667, 0.1264], ["N", 0.8333, 1.0, 0.1264], ["N", 0.6667, 0.1667, 0.1264], ["N", 0.8333, 0.5, 0.1264], ["N", 0.0, 0.8333, 0.1264], ["N", 1.0, 0.3333, 0.1264], ["Ga", 0.1667, 0.6667, 0.1688], ["Ga", 0.3333, 1.0, 0.1688], ["Ga", 0.1667, 0.1667, 0.1688], ["Ga", 0.3333, 0.5, 0.1688], ["Ga", 0.5, 0.8333, 0.1688], ["Ga", 0.5, 0.3333, 0.1688], ["Ga", 0.6667, 0.6667, 0.1688], ["Ga", 0.8333, 1.0, 0.1688], ["Ga", 0.6667, 0.1667, 0.1688], ["Ga", 0.8333, 0.5, 0.1688], ["Ga", 0.0, 0.8333, 0.1688], ["Ga", 1.0, 0.3333, 0.1688], ["N", 0.0, 0.5, 0.1826], ["N", 0.1667, 0.8333, 0.1826], ["N", 0.0, 0.0, 0.1826], ["N", 0.1667, 0.3333, 0.1826], ["N", 0.3333, 0.6667, 0.1826], ["N", 0.3333, 0.1667, 0.1826], ["N", 0.5, 0.5, 0.1826], ["N", 0.6667, 0.8333, 0.1826], ["N", 0.5, 0.0, 0.1826], ["N", 0.6667, 0.3333, 0.1826], ["N", 0.8333, 0.6667, 0.1826], ["N", 0.8333, 0.1667, 0.1826], ["Ga", 0.0, 0.5, 0.225], ["Ga", 0.1667, 0.8333, 0.225], ["Ga", 0.0, 0.0, 0.225], ["Ga", 0.1667, 0.3333, 0.225], ["Ga", 0.3333, 0.6667, 0.225], ["Ga", 0.3333, 0.1667, 0.225], ["Ga", 0.5, 0.5, 0.225], ["Ga", 0.6667, 0.8333, 0.225], ["Ga", 0.5, 0.0, 0.225], ["Ga", 0.6667, 0.3333, 0.225], ["Ga", 0.8333, 0.6667, 0.225], ["Ga", 0.8333, 0.1667, 0.225], ["N", 0.1667, 0.6667, 0.2389], ["N", 0.3333, 1.0, 0.2389], ["N", 0.1667, 0.1667, 0.2389], ["N", 0.3333, 0.5, 0.2389], ["N", 0.5, 0.8333, 0.2389], ["N", 0.5, 0.3333, 0.2389], ["N", 0.6667, 0.6667, 0.2389], ["N", 0.8333, 1.0, 0.2389], ["N", 0.6667, 0.1667, 0.2389], ["N", 0.8333, 0.5, 0.2389], ["N", 0.0, 0.8333, 0.2389], ["N", 1.0, 0.3333, 0.2389], ["H", 0.3333, 1.0, 0.261], ["H", 0.1667, 0.1667, 0.261], ["H", 0.3333, 0.5, 0.261], ["H", 0.5, 0.8333, 0.261], ["H", 0.6667, 0.6667, 0.261], ["H", 0.6667, 0.1667, 0.261], ["H", 0.8333, 0.5, 0.261], ["H", 0.0, 0.8333, 0.261], ["H", 1.0, 0.3333, 0.261], ["N", 0.1799, 0.3704, 0.6506], ["Sc", 0.2933, 0.2828, 0.9358], ["N", 0.7379, 0.0451, 0.7519], ["Al", 0.5211, 0.6872, 0.7211], ["O", 0.0309, 0.2189, 0.898], ["O", 0.6459, 0.3031, 0.6467], ["O", 0.5487, 0.3743, 0.806], ["O", 0.571, 0.7265, 0.7582], ["Sc", 0.9914, 0.1397, 0.8224], ["O", 0.0495, 0.8193, 0.6991], ["O", 0.059, 0.0296, 0.8561], ["O", 0.8519, 0.5113, 0.6947], ["Al", 0.3756, 0.9174, 0.821], ["O", 0.867, 0.9263, 0.9], ["Sc", 0.9704, 0.7038, 0.8266], ["Sc", 0.0045, 0.7591, 0.7397], ["O", 0.8506, 0.3051, 0.7412], ["Sc", 0.1686, 0.004, 0.669], ["O", 0.5234, 0.3123, 0.696], ["O", 0.1734, 0.0812, 0.915], ["O", 0.0112, 0.4293, 0.8968], ["O", 0.6321, 0.446, 0.859], ["O", 0.0324, 0.5595, 0.8077], ["O", 0.4972, 0.9874, 0.9615], ["O", 0.0536, 0.3425, 0.8463], ["Al", 0.4478, 0.6645, 0.7889], ["O", 0.1996, 0.8934, 0.8302], ["Al", 0.6729, 0.6716, 0.663], ["O", 0.9867, 0.4758, 0.9586], ["O", 0.0021, 0.3682, 0.6995], ["O", 0.1861, 0.8348, 0.7638], ["Al", 0.4582, 0.3362, 0.873], ["O", 0.6471, 0.3072, 0.959], ["O", 0.3054, 0.1458, 0.9631], ["O", 0.376, 0.6705, 0.6485], ["O", 0.7924, 0.4821, 0.9102], ["N", 0.6963, 0.8486, 0.6523], ["Al", 0.8903, 0.1865, 0.7201], ["Al", 0.0152, 0.357, 0.6614], ["O", 0.9485, 0.8991, 0.7508], ["Al", 0.6564, 0.567, 0.8262], ["O", 0.841, 0.9463, 0.8093], ["O", 0.4589, 0.0596, 0.7347], ["Al", 0.4208, 0.2081, 0.7263], ["Sc", 0.5166, 0.8508, 0.6661], ["Sc", 0.2054, 0.4296, 0.8785], ["O", 0.5375, 0.0198, 0.6469], ["Sc", 0.0285, 0.3315, 0.9372], ["O", 0.5217, 0.0269, 0.8437], ["Al", 0.1641, 0.9913, 0.9475], ["Sc", 0.6777, 0.4901, 0.7153], ["O", 0.8335, 0.547, 0.7472], ["Al", 0.6876, 0.1749, 0.6615], ["O", 0.6953, 0.1265, 0.6975], ["Al", 0.3322, 0.0098, 0.7645], ["O", 0.3614, 0.5448, 0.7043], ["O", 0.1875, 0.1747, 0.8115], ["Sc", 0.5831, 0.2249, 0.8256], ["Al", 0.9247, 0.463, 0.7236], ["O", 0.209, 0.8646, 0.96], ["O", 0.9688, 0.6075, 0.8624], ["Al", 0.9014, 0.259, 0.8754], ["O", 0.3442, 0.1691, 0.6462], ["Al", 0.7956, 0.4612, 0.8718], ["Sc", 0.8261, 0.9523, 0.9416], ["Al", 0.0372, 0.0628, 0.8923], ["O", 0.0005, 0.961, 0.9614], ["Al", 0.0975, 0.6146, 0.8872], ["O", 0.0041, 0.5045, 0.6471], ["O", 0.3423, 0.3889, 0.86], ["Sc", 0.7859, 0.8755, 0.8573], ["Al", 0.8677, 0.0248, 0.6637], ["O", 0.344, 0.683, 0.9593], ["Al", 0.5938, 0.0165, 0.7267], ["O", 0.7109, 0.2882, 0.7894], ["O", 0.5625, 0.3668, 0.7477], ["O", 0.8243, 0.6167, 0.9585], ["O", 0.8206, 0.6667, 0.6479], ["Sc", 0.1831, 0.4508, 0.7311], ["Al", 0.4967, 0.3195, 0.6593], ["O", 0.722, 0.148, 0.8974], ["O", 0.8031, 0.7151, 0.8452], ["Sc", 0.101, 0.0891, 0.7324], ["O", 0.8315, 0.0891, 0.8548], ["O", 0.3901, 0.187, 0.8495], ["Al", 0.4438, 0.7565, 0.8885], ["O", 0.284, 0.1335, 0.7545], ["O", 0.4702, 0.3349, 0.9105], ["N", 0.5091, 0.4975, 0.6509], ["O", 0.1461, 0.287, 0.9633], ["O", 0.7909, 0.5816, 0.8014], ["Sc", 0.3702, 0.3699, 0.8154], ["Al", 0.7946, 0.2077, 0.7729], ["Sc", 0.7756, 0.894, 0.7693], ["O", 0.0699, 0.247, 0.7396], ["O", 0.4255, 0.0559, 0.7965], ["O", 0.263, 0.6392, 0.8751], ["O", 0.258, 0.4433, 0.9216], ["Al", 0.3504, 0.8412, 0.9443], ["O", 0.4132, 0.871, 0.9093], ["Al", 0.6542, 0.0381, 0.8661], ["O", 0.2886, 0.5491, 0.7683], ["Sc", 0.636, 0.4568, 0.9372], ["Sc", 0.984, 0.6649, 0.6677], ["O", 0.0942, 0.5773, 0.7377], ["Sc", 0.659, 0.1427, 0.9386], ["Al", 0.2157, 0.0647, 0.8366], ["O", 0.3721, 0.7735, 0.8016], ["O", 0.4725, 0.4848, 0.9587], ["O", 0.6649, 0.8097, 0.9605], ["O", 0.52, 0.8425, 0.7098], ["Al", 0.945, 0.386, 0.8233], ["O", 0.5961, 0.8567, 0.8669], ["N", 0.8537, 0.1836, 0.6487], ["Al", 0.3462, 0.5052, 0.6646], ["O", 0.9299, 0.2548, 0.798], ["O", 0.1554, 0.8348, 0.6469], ["Al", 0.9352, 0.577, 0.9365], ["O", 0.0074, 0.0092, 0.6474], ["Sc", 0.1826, 0.6542, 0.7785], ["Al", 0.4104, 0.5883, 0.9388], ["O", 0.648, 0.655, 0.7022], ["N", 0.8349, 0.1484, 0.9547], ["O", 0.2518, 0.1286, 0.7025], ["N", 0.796, 0.321, 0.8501], ["O", 0.0832, 0.6952, 0.9176], ["O", 0.5026, 0.6629, 0.9082], ["N", 0.5056, 0.5848, 0.8145], ["Al", 0.6912, 0.4319, 0.7772], ["O", 0.9221, 0.065, 0.6998]]}, "structure_after_r2scan": {"lattice_angstrom": [[9.567, 5.524, 0.0], [-9.567, 5.524, 0.0], [0.0, 0.0, 46.163]], "sites_fractional": [["Ga", 0.0051, 0.5058, 0.6071], ["Ga", 0.1699, 0.8376, 0.6075], ["Ga", 0.0037, 0.0051, 0.6072], ["Ga", 0.172, 0.3405, 0.611], ["Ga", 0.3379, 0.6683, 0.608], ["Ga", 0.3346, 0.1697, 0.6063], ["Ga", 0.5021, 0.5047, 0.6088], ["Ga", 0.6742, 0.843, 0.6097], ["Ga", 0.5054, 0.0084, 0.6062], ["Ga", 0.6705, 0.337, 0.6063], ["Ga", 0.8333, 0.6723, 0.6071], ["Ga", 0.8418, 0.1755, 0.6075], ["N", 0.1733, 0.6723, 0.5943], ["N", 0.3366, 0.0034, 0.5936], ["N", 0.1693, 0.1727, 0.5941], ["N", 0.3378, 0.5038, 0.5938], ["N", 0.5045, 0.8387, 0.5948], ["N", 0.5036, 0.3386, 0.5938], ["N", 0.6675, 0.673, 0.5944], ["N", 0.8374, 0.0057, 0.5938], ["N", 0.6727, 0.1726, 0.5929], ["N", 0.8362, 0.506, 0.5942], ["N", 0.0017, 0.8368, 0.5937], ["N", 0.0066, 0.3406, 0.5934], ["Ga", 0.168, 0.6673, 0.5518], ["Ga", 0.3336, 0.0002, 0.5513], ["Ga", 0.1666, 0.1683, 0.5519], ["Ga", 0.3333, 0.4997, 0.552], ["Ga", 0.5009, 0.8335, 0.5521], ["Ga", 0.5004, 0.3345, 0.5515], ["Ga", 0.6662, 0.6674, 0.5519], ["Ga", 0.8335, 0.0004, 0.5517], ["Ga", 0.668, 0.1674, 0.5511], ["Ga", 0.8339, 0.5008, 0.5516], ["Ga", 0.0001, 0.8339, 0.5515], ["Ga", 0.0016, 0.3341, 0.5517], ["N", 0.0, 0.5, 0.5377], ["N", 0.1667, 0.8333, 0.5377], ["N", 0.0, 0.0, 0.5377], ["N", 0.1667, 0.3333, 0.5377], ["N", 0.3333, 0.6667, 0.5377], ["N", 0.3333, 0.1667, 0.5377], ["N", 0.5, 0.5, 0.5377], ["N", 0.6667, 0.8333, 0.5377], ["N", 0.5, 0.0, 0.5377], ["N", 0.6667, 0.3333, 0.5377], ["N", 0.8333, 0.6667, 0.5377], ["N", 0.8333, 0.1667, 0.5377], ["Ga", 0.0, 0.5, 0.4953], ["Ga", 0.1667, 0.8333, 0.4953], ["Ga", 0.0, 0.0, 0.4953], ["Ga", 0.1667, 0.3333, 0.4953], ["Ga", 0.3333, 0.6667, 0.4953], ["Ga", 0.3333, 0.1667, 0.4953], ["Ga", 0.5, 0.5, 0.4953], ["Ga", 0.6667, 0.8333, 0.4953], ["Ga", 0.5, 0.0, 0.4953], ["Ga", 0.6667, 0.3333, 0.4953], ["Ga", 0.8333, 0.6667, 0.4953], ["Ga", 0.8333, 0.1667, 0.4953], ["N", 0.1667, 0.6667, 0.4814], ["N", 0.3333, 1.0, 0.4814], ["N", 0.1667, 0.1667, 0.4814], ["N", 0.3333, 0.5, 0.4814], ["N", 0.5, 0.8333, 0.4814], ["N", 0.5, 0.3333, 0.4814], ["N", 0.6667, 0.6667, 0.4814], ["N", 0.8333, 1.0, 0.4814], ["N", 0.6667, 0.1667, 0.4814], ["N", 0.8333, 0.5, 0.4814], ["N", 0.0, 0.8333, 0.4814], ["N", 1.0, 0.3333, 0.4814], ["Ga", 0.1667, 0.6667, 0.439], ["Ga", 0.3333, 1.0, 0.439], ["Ga", 0.1667, 0.1667, 0.439], ["Ga", 0.3333, 0.5, 0.439], ["Ga", 0.5, 0.8333, 0.439], ["Ga", 0.5, 0.3333, 0.439], ["Ga", 0.6667, 0.6667, 0.439], ["Ga", 0.8333, 1.0, 0.439], ["Ga", 0.6667, 0.1667, 0.439], ["Ga", 0.8333, 0.5, 0.439], ["Ga", 0.0, 0.8333, 0.439], ["Ga", 1.0, 0.3333, 0.439], ["N", 0.0, 0.5, 0.4251], ["N", 0.1667, 0.8333, 0.4251], ["N", 0.0, 0.0, 0.4251], ["N", 0.1667, 0.3333, 0.4251], ["N", 0.3333, 0.6667, 0.4251], ["N", 0.3333, 0.1667, 0.4251], ["N", 0.5, 0.5, 0.4251], ["N", 0.6667, 0.8333, 0.4251], ["N", 0.5, 0.0, 0.4251], ["N", 0.6667, 0.3333, 0.4251], ["N", 0.8333, 0.6667, 0.4251], ["N", 0.8333, 0.1667, 0.4251], ["Ga", 0.0, 0.5, 0.3828], ["Ga", 0.1667, 0.8333, 0.3828], ["Ga", 0.0, 0.0, 0.3828], ["Ga", 0.1667, 0.3333, 0.3828], ["Ga", 0.3333, 0.6667, 0.3828], ["Ga", 0.3333, 0.1667, 0.3828], ["Ga", 0.5, 0.5, 0.3828], ["Ga", 0.6667, 0.8333, 0.3828], ["Ga", 0.5, 0.0, 0.3828], ["Ga", 0.6667, 0.3333, 0.3828], ["Ga", 0.8333, 0.6667, 0.3828], ["Ga", 0.8333, 0.1667, 0.3828], ["N", 0.1667, 0.6667, 0.3689], ["N", 0.3333, 1.0, 0.3689], ["N", 0.1667, 0.1667, 0.3689], ["N", 0.3333, 0.5, 0.3689], ["N", 0.5, 0.8333, 0.3689], ["N", 0.5, 0.3333, 0.3689], ["N", 0.6667, 0.6667, 0.3689], ["N", 0.8333, 1.0, 0.3689], ["N", 0.6667, 0.1667, 0.3689], ["N", 0.8333, 0.5, 0.3689], ["N", 0.0, 0.8333, 0.3689], ["N", 1.0, 0.3333, 0.3689], ["H", 0.3333, 1.0, 0.3468], ["H", 0.1667, 0.1667, 0.3468], ["H", 0.3333, 0.5, 0.3468], ["H", 0.5, 0.8333, 0.3468], ["H", 0.6667, 0.6667, 0.3468], ["H", 0.6667, 0.1667, 0.3468], ["H", 0.8333, 0.5, 0.3468], ["H", 0.0, 0.8333, 0.3468], ["H", 1.0, 0.3333, 0.3468], ["Ga", 0.9932, 0.4929, 0.9991], ["Ga", 0.1674, 0.8329, 0.0008], ["Ga", 0.9963, 0.9932, 0.0014], ["Ga", 0.1583, 0.3225, 0.0019], ["Ga", 0.3299, 0.6648, 0.0004], ["Ga", 0.3293, 0.1617, 0.0018], ["Ga", 0.4923, 0.4968, 0.9998], ["Ga", 0.6614, 0.8267, 0.9997], ["Ga", 0.4985, 0.9967, 0.0017], ["Ga", 0.6622, 0.3268, 0.9996], ["Ga", 0.8282, 0.6581, 0.9984], ["Ga", 0.8311, 0.1608, 0.9964], ["N", 0.1617, 0.6625, 0.0129], ["N", 0.3324, 0.9974, 0.0153], ["N", 0.1619, 0.1589, 0.0157], ["N", 0.3267, 0.4962, 0.0136], ["N", 0.4966, 0.8284, 0.0146], ["N", 0.4966, 0.3317, 0.0133], ["N", 0.6628, 0.6594, 0.0133], ["N", 0.8301, 0.9955, 0.0135], ["N", 0.6666, 0.1635, 0.0135], ["N", 0.8285, 0.4933, 0.0137], ["N", 0.996, 0.8241, 0.0135], ["N", 0.9936, 0.3284, 0.0137], ["Ga", 0.1657, 0.6658, 0.0558], ["Ga", 0.3335, 0.9998, 0.0569], ["Ga", 0.1659, 0.1655, 0.0571], ["Ga", 0.3328, 0.4998, 0.0562], ["Ga", 0.5001, 0.8328, 0.0564], ["Ga", 0.5002, 0.3336, 0.0559], ["Ga", 0.6668, 0.6659, 0.0557], ["Ga", 0.8329, 0.0003, 0.0557], ["Ga", 0.6678, 0.1667, 0.0558], ["Ga", 0.8329, 0.4993, 0.0558], ["Ga", 0.9992, 0.8316, 0.056], ["Ga", 0.9981, 0.3323, 0.0558], ["N", 0.0, 0.5, 0.0701], ["N", 0.1667, 0.8333, 0.0701], ["N", 0.0, 0.0, 0.0701], ["N", 0.1667, 0.3333, 0.0701], ["N", 0.3333, 0.6667, 0.0701], ["N", 0.3333, 0.1667, 0.0701], ["N", 0.5, 0.5, 0.0701], ["N", 0.6667, 0.8333, 0.0701], ["N", 0.5, 0.0, 0.0701], ["N", 0.6667, 0.3333, 0.0701], ["N", 0.8333, 0.6667, 0.0701], ["N", 0.8333, 0.1667, 0.0701], ["Ga", 0.0, 0.5, 0.1125], ["Ga", 0.1667, 0.8333, 0.1125], ["Ga", 0.0, 0.0, 0.1125], ["Ga", 0.1667, 0.3333, 0.1125], ["Ga", 0.3333, 0.6667, 0.1125], ["Ga", 0.3333, 0.1667, 0.1125], ["Ga", 0.5, 0.5, 0.1125], ["Ga", 0.6667, 0.8333, 0.1125], ["Ga", 0.5, 0.0, 0.1125], ["Ga", 0.6667, 0.3333, 0.1125], ["Ga", 0.8333, 0.6667, 0.1125], ["Ga", 0.8333, 0.1667, 0.1125], ["N", 0.1667, 0.6667, 0.1264], ["N", 0.3333, 1.0, 0.1264], ["N", 0.1667, 0.1667, 0.1264], ["N", 0.3333, 0.5, 0.1264], ["N", 0.5, 0.8333, 0.1264], ["N", 0.5, 0.3333, 0.1264], ["N", 0.6667, 0.6667, 0.1264], ["N", 0.8333, 1.0, 0.1264], ["N", 0.6667, 0.1667, 0.1264], ["N", 0.8333, 0.5, 0.1264], ["N", 0.0, 0.8333, 0.1264], ["N", 1.0, 0.3333, 0.1264], ["Ga", 0.1667, 0.6667, 0.1688], ["Ga", 0.3333, 1.0, 0.1688], ["Ga", 0.1667, 0.1667, 0.1688], ["Ga", 0.3333, 0.5, 0.1688], ["Ga", 0.5, 0.8333, 0.1688], ["Ga", 0.5, 0.3333, 0.1688], ["Ga", 0.6667, 0.6667, 0.1688], ["Ga", 0.8333, 1.0, 0.1688], ["Ga", 0.6667, 0.1667, 0.1688], ["Ga", 0.8333, 0.5, 0.1688], ["Ga", 0.0, 0.8333, 0.1688], ["Ga", 1.0, 0.3333, 0.1688], ["N", 0.0, 0.5, 0.1826], ["N", 0.1667, 0.8333, 0.1826], ["N", 0.0, 0.0, 0.1826], ["N", 0.1667, 0.3333, 0.1826], ["N", 0.3333, 0.6667, 0.1826], ["N", 0.3333, 0.1667, 0.1826], ["N", 0.5, 0.5, 0.1826], ["N", 0.6667, 0.8333, 0.1826], ["N", 0.5, 0.0, 0.1826], ["N", 0.6667, 0.3333, 0.1826], ["N", 0.8333, 0.6667, 0.1826], ["N", 0.8333, 0.1667, 0.1826], ["Ga", 0.0, 0.5, 0.225], ["Ga", 0.1667, 0.8333, 0.225], ["Ga", 0.0, 0.0, 0.225], ["Ga", 0.1667, 0.3333, 0.225], ["Ga", 0.3333, 0.6667, 0.225], ["Ga", 0.3333, 0.1667, 0.225], ["Ga", 0.5, 0.5, 0.225], ["Ga", 0.6667, 0.8333, 0.225], ["Ga", 0.5, 0.0, 0.225], ["Ga", 0.6667, 0.3333, 0.225], ["Ga", 0.8333, 0.6667, 0.225], ["Ga", 0.8333, 0.1667, 0.225], ["N", 0.1667, 0.6667, 0.2389], ["N", 0.3333, 1.0, 0.2389], ["N", 0.1667, 0.1667, 0.2389], ["N", 0.3333, 0.5, 0.2389], ["N", 0.5, 0.8333, 0.2389], ["N", 0.5, 0.3333, 0.2389], ["N", 0.6667, 0.6667, 0.2389], ["N", 0.8333, 1.0, 0.2389], ["N", 0.6667, 0.1667, 0.2389], ["N", 0.8333, 0.5, 0.2389], ["N", 0.0, 0.8333, 0.2389], ["N", 1.0, 0.3333, 0.2389], ["H", 0.3333, 1.0, 0.261], ["H", 0.1667, 0.1667, 0.261], ["H", 0.3333, 0.5, 0.261], ["H", 0.5, 0.8333, 0.261], ["H", 0.6667, 0.6667, 0.261], ["H", 0.6667, 0.1667, 0.261], ["H", 0.8333, 0.5, 0.261], ["H", 0.0, 0.8333, 0.261], ["H", 1.0, 0.3333, 0.261], ["N", 0.176, 0.3746, 0.6509], ["Sc", 0.2825, 0.2835, 0.9353], ["N", 0.7278, 0.052, 0.7522], ["Al", 0.5142, 0.6934, 0.7212], ["O", 0.0189, 0.2237, 0.8977], ["O", 0.6426, 0.3068, 0.6468], ["O", 0.5374, 0.3828, 0.8063], ["O", 0.5602, 0.7329, 0.7582], ["Sc", 0.9803, 0.1494, 0.8224], ["O", 0.0448, 0.8284, 0.699], ["O", 0.0483, 0.0384, 0.8554], ["O", 0.8459, 0.5213, 0.6949], ["Al", 0.363, 0.9252, 0.8209], ["O", 0.8569, 0.9311, 0.8995], ["Sc", 0.9583, 0.7113, 0.8266], ["Sc", 0.9921, 0.7647, 0.7395], ["O", 0.8402, 0.3123, 0.741], ["Sc", 0.1645, 0.0096, 0.6694], ["O", 0.5177, 0.3131, 0.6962], ["O", 0.1601, 0.0834, 0.9148], ["O", 0.0008, 0.4358, 0.8972], ["O", 0.6202, 0.4569, 0.8593], ["O", 0.0199, 0.568, 0.8078], ["O", 0.4908, 0.9893, 0.9619], ["O", 0.0408, 0.3506, 0.8462], ["Al", 0.436, 0.6726, 0.7889], ["O", 0.1874, 0.9015, 0.83], ["Al", 0.6699, 0.6775, 0.6631], ["O", 0.9792, 0.4791, 0.9586], ["O", 0.9937, 0.3749, 0.6995], ["O", 0.1724, 0.841, 0.7639], ["Al", 0.4467, 0.3428, 0.8727], ["O", 0.6387, 0.3072, 0.9592], ["O", 0.2967, 0.1468, 0.9626], ["O", 0.3737, 0.6743, 0.6486], ["O", 0.78, 0.4831, 0.9102], ["N", 0.6923, 0.8537, 0.6524], ["Al", 0.8787, 0.1926, 0.7201], ["Al", 0.0113, 0.3622, 0.6616], ["O", 0.9375, 0.9058, 0.7506], ["Al", 0.6445, 0.5751, 0.826], ["O", 0.8305, 0.955, 0.8094], ["O", 0.4476, 0.0647, 0.7347], ["Al", 0.4096, 0.2144, 0.7264], ["Sc", 0.5121, 0.8552, 0.6664], ["Sc", 0.1936, 0.4361, 0.8781], ["O", 0.5352, 0.0234, 0.6466], ["Sc", 0.0196, 0.3345, 0.9369], ["O", 0.5101, 0.0334, 0.8434], ["Al", 0.1553, 0.9918, 0.9468], ["Sc", 0.6675, 0.4939, 0.7151], ["O", 0.821, 0.552, 0.7473], ["Al", 0.6837, 0.1787, 0.6616], ["O", 0.6892, 0.1314, 0.6977], ["Al", 0.3193, 0.0153, 0.7643], ["O", 0.3557, 0.551, 0.7045], ["O", 0.1771, 0.1851, 0.8115], ["Sc", 0.5705, 0.2312, 0.825], ["Al", 0.9158, 0.4703, 0.7237], ["O", 0.2032, 0.8678, 0.9601], ["O", 0.9555, 0.6138, 0.8626], ["Al", 0.8893, 0.2662, 0.8753], ["O", 0.3414, 0.1728, 0.6464], ["Al", 0.782, 0.4678, 0.8716], ["Sc", 0.8201, 0.9552, 0.9411], ["Al", 0.0261, 0.0684, 0.8916], ["O", 0.9932, 0.9625, 0.9614], ["Al", 0.0843, 0.6209, 0.8872], ["O", 0.0011, 0.51, 0.6472], ["O", 0.3292, 0.3935, 0.86], ["Sc", 0.774, 0.8829, 0.8566], ["Al", 0.8635, 0.0297, 0.664], ["O", 0.3373, 0.6855, 0.9594], ["Al", 0.5839, 0.0225, 0.7268], ["O", 0.6974, 0.2955, 0.7887], ["O", 0.548, 0.3768, 0.7478], ["O", 0.8128, 0.615, 0.9589], ["O", 0.818, 0.6731, 0.6481], ["Sc", 0.1733, 0.4577, 0.7312], ["Al", 0.4934, 0.3227, 0.6596], ["O", 0.7119, 0.1547, 0.8974], ["O", 0.7919, 0.7229, 0.8449], ["Sc", 0.0883, 0.0956, 0.7321], ["O", 0.8197, 0.0963, 0.8548], ["O", 0.3785, 0.1928, 0.8495], ["Al", 0.4319, 0.7624, 0.8884], ["O", 0.2725, 0.1394, 0.7544], ["O", 0.4594, 0.3379, 0.9103], ["N", 0.5065, 0.5015, 0.6513], ["O", 0.1375, 0.2894, 0.9632], ["O", 0.7784, 0.5904, 0.801], ["Sc", 0.3593, 0.3803, 0.8151], ["Al", 0.7831, 0.2157, 0.7727], ["Sc", 0.765, 0.9, 0.7696], ["O", 0.0598, 0.2545, 0.7402], ["O", 0.4122, 0.063, 0.7964], ["O", 0.2504, 0.6461, 0.8753], ["O", 0.247, 0.4439, 0.9214], ["Al", 0.3443, 0.8448, 0.9446], ["O", 0.4043, 0.8774, 0.9097], ["Al", 0.6422, 0.0454, 0.866], ["O", 0.2771, 0.5557, 0.7686], ["Sc", 0.6244, 0.4558, 0.9372], ["Sc", 0.9819, 0.672, 0.668], ["O", 0.0849, 0.5851, 0.7376], ["Sc", 0.65, 0.1443, 0.9387], ["Al", 0.2046, 0.0736, 0.8362], ["O", 0.3601, 0.7819, 0.8012], ["O", 0.4632, 0.4868, 0.9586], ["O", 0.6604, 0.8139, 0.9607], ["O", 0.5121, 0.8483, 0.7098], ["Al", 0.9313, 0.3939, 0.8232], ["O", 0.5849, 0.8645, 0.8673], ["N", 0.8503, 0.1881, 0.6489], ["Al", 0.3421, 0.5088, 0.665], ["O", 0.9173, 0.2638, 0.798], ["O", 0.1528, 0.8404, 0.647], ["Al", 0.9232, 0.5772, 0.9364], ["O", 0.0031, 0.0138, 0.6477], ["Sc", 0.1709, 0.6612, 0.7785], ["Al", 0.3996, 0.5887, 0.9382], ["O", 0.6422, 0.6627, 0.7023], ["N", 0.8267, 0.1498, 0.9549], ["O", 0.2434, 0.1384, 0.7024], ["N", 0.7826, 0.3276, 0.8499], ["O", 0.0681, 0.6999, 0.9177], ["O", 0.4885, 0.6659, 0.9075], ["N", 0.4935, 0.5941, 0.815], ["Al", 0.6784, 0.4403, 0.7771], ["O", 0.915, 0.0721, 0.7003]]}, "definitions": "The barrier for holes is the channel's valence edge less the insulator's, and that for electrons is the insulator's conduction edge less the channel's. By our own rule, the glass's valence edge passes over one filled level for every 20 anions, which in oxides usually puts it 0.2 to 0.7 eV under the highest, and with nitrogen can put it further. Its conduction edge passes over up to as many empty levels that are spread over fewer than ten atoms.", "run_times": ["r²SCAN and HSE06 on the channel's crystal (4 atoms): 11 s on 16 vCPUs (Intel Xeon).", "melt, quench and vibrations of the glass with PET-MAD, 6 runs (119 atoms): 2,508 to 2,598 s each on 4 vCPUs (AMD EPYC).", "r²SCAN relaxation of the glass in the DFT code, 6 runs (119 atoms): 114 to 399 s each on 16 vCPUs (AMD EPYC).", "levels of the glass in the DFT code, once with HSE06 and twice with dielectric-dependent PBE0, 6 runs (119 atoms): 229 to 362 s each on 16 vCPUs (AMD EPYC).", "melt and quench of the insulator on the channel with PET-MAD, 10 runs (298 atoms): 1,165 to 2,798 s each on 16 vCPUs (AMD EPYC).", "r²SCAN relaxation of the stack in the DFT code, 10 runs (388 atoms): 379 to 977 s each on 16 vCPUs (AMD EPYC, Intel Xeon)."]}